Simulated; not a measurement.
{"formula": "RhPdGe2", "space_group": "P2_1/m", "property": "electric field gradients and quadrupole couplings", "method": {"name": "r²SCAN", "program": "our DFT code", "known_error": "In our tests on 74 crystals, 83 quadrupole couplings of various elements lay typically 10% from the measured ones, and within 25% four times in five, though small ones can be far off."}, "notes": ["The gradients are for atoms at rest. Vzz is the tensor's principal value of largest size. A coupling is the size of eQVzz/h, for the isotope's tabulated quadrupole moment Q (Stone, IAEA, INDC(NDS)-0833, 2021). A site's number counts its element's sites in the structure's order.", "The gradient at Pd is what is left of large parts that cancel. In our repeats of gradients over 0.3 × 10²¹ V/m² that passed our other checks, our DFT code's and VASP's sizes differed by over a quarter at 3 of 36 sites of Pd and 12 of 55 of Pt."], "caution": "Some of these results are doubtful; see the notes after them.", "structure": {"cell": {"a": 5.637, "b": 3.508, "c": 6.315, "beta": 90.48}, "sites": [["Rh", "2e", 0.002, 0.25, 0.3033], ["Pd", "2e", 0.5028, 0.25, 0.1963], ["Ge", "2e", 0.1758, 0.25, 0.9252], ["Ge", "2e", 0.7011, 0.25, 0.5767]], "relaxed_in": "r²SCAN", "starting_structure": "a calculated one from the Open Quantum Materials Database"}, "values": {"sites": {"Rh": {"Vzz_1e21_V_per_m2": -4.54, "asymmetry": 0.53}, "Pd": {"Vzz_1e21_V_per_m2": 4.73, "asymmetry": 0.64, "isotope": "105Pd", "quadrupole_coupling_size_MHz": 75.5, "highest_NQR_line_MHz": 21.2}, "Ge1": {"Vzz_1e21_V_per_m2": -7.46, "asymmetry": 0.52, "Vzz_axis": "at 45° to its shortest bond (to Rh)", "isotope": "73Ge", "quadrupole_coupling_size_MHz": 35.3, "highest_NQR_line_MHz": 5.76}, "Ge2": {"Vzz_1e21_V_per_m2": -7.02, "asymmetry": 0.28, "Vzz_axis": "towards a neighbouring Rh", "isotope": "73Ge", "quadrupole_coupling_size_MHz": 33.3, "highest_NQR_line_MHz": 5.51}}}, "ground_state": {"method": "r²SCAN", "program": "our DFT code", "energy_above_hull_meV_per_atom": 0, "magnetic_order": "none"}, "notes_on_the_results": {"notes": ["By Löwdin's projections, Ge1's p orbital along the axis of Vzz holds 0.98 electrons, and the two across it 0.87 each on average; Ge2's p orbital along the axis of Vzz holds 0.96 electrons, and the two across it 0.86 each on average. These counts move charge from anions to cations, so they compare only between sites with like neighbours, and to about 0.03 electron. In our tests an imbalance of under 0.2 electron followed the gradient poorly.", "At Rh and Pd, a coarser mesh of k-points may change the gradient by up to a quarter, or by 0.04 × 10²¹ V/m² where it is small."]}, "run_times": {"this_property": ["Our DFT code, r²SCAN single point with electric field gradients, 2 runs (8 atoms): 18 s (1,430 k-points) and 55 s (3,240 k-points) on 16 vCPUs (Intel Xeon).", "Our DFT code, r²SCAN single point (8 atoms, 672 k-points): 29 s on 16 vCPUs (Intel Xeon).", "Together these used 27 vCPU-minutes."]}}